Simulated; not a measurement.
{"formula": "Nb4W3Mn", "space_group": "P4/mmm", "property": "magnetic moments under pressure", "method": {"name": "r²SCAN, from cells of slightly less and more volume with the shape and atoms relaxed, at 0 K", "program": "dft", "known_error": "In our tests of r²SCAN on three strongly magnetic metals, the net moment's fall with pressure was within 12% of the measured one in two of them, but three times too small in YFe₂, and in 29 crystals whose d ln m/d ln V was 1 or more, another meta-GGA found no magnetic order in half, and typically differed by a factor of two in the rest."}, "notes": ["The values leave out spin–orbit coupling.", "The remaining notes are on the crystal's structure and ground state.", "r²SCAN can give a metal moments that are too large, or that the real one lacks, and can choose the wrong order."], "structure": {"cell": {"a": 3.216, "c": 12.751}, "sites": [["Nb", "2g", 0, 0, 0.127], ["Nb", "2g", 0, 0, 0.3783], ["W", "1c", 0.5, 0.5, 0], ["W", "2h", 0.5, 0.5, 0.2543], ["Mn", "1d", 0.5, 0.5, 0.5]], "relaxed_in": "r²SCAN", "starting_structure": "a calculated one from the Alexandria database"}, "values": {"log_moment_slope_with_log_volume": 3.88, "hydrostatic_bulk_modulus_GPa": 193}, "ground_state": {"method": "r²SCAN", "program": "dft", "energy_above_hull_meV_per_atom": 54, "magnetic_order": "antiferromagnetic"}, "notes_on_the_results": {"notes": ["With 2% less and more volume (steps of 0.02 in ln V), and the shape and atoms relaxed, in the same magnetic order, the pressure changes by +4.03 and −3.69 GPa, which is a bulk modulus of 193 GPa. Each 1% of volume changes a by 0.34% and c by 0.32%.", "The integral of the spin density's size, which is 0.55 μB per atom, changes by −8.25% when squeezed and by +7.28% when stretched, so d ln m/d ln V is 3.88."]}, "run_times": {"this_property": ["r²SCAN relaxation in a fixed cell, 5 runs (16 atoms, 324 k-points, spin-polarised): from 17 s (2 steps) to 99 s (4 steps) on 16 vCPUs, summing to 4.4 min."]}}